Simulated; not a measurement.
{"series": "Substitutes for S, and its vacancy, at the 30° Shockley partial (Zn core) in ZnS", "what_changes": "the defect", "about": "These values are gathered from the members' own records, and the series may have further members that aren't given here. A pair of members is compared in the methods that have both. The methods disagree on it if two put it in opposite orders, each by more than any stated margin, and it's otherwise too close to tell if one is within that margin. Signs are counted likewise. A percentage is null where the mean size is within the margin. Agreement between methods doesn't show that they're right.", "quantities": [{"quantity": "the binding energy at the best place found, with the Fermi level at mid-gap unless a note says otherwise, in eV (positive for attraction)", "methods_and_checks": ["Plane-wave PAW DFT, on periodic arrays of dislocations 1 to 4 nm apart. r²SCAN relaxed the structures, and the other methods are single points. This kind of calculation missed its small check against measurements. In Si, r²SCAN binds neutral O 44% and neutral B 90% more strongly than measured, and neutral Au 53% more weakly, though measurements average over sites. A weaker check of sites, mostly against images of nitride alloys, passed with 9 of 10: in eight cases in GaN, AlN and diamond (four from one experiment) r²SCAN puts the solute on the observed side of the core, as its size alone would, and in GaN it picks the dislocation that gathers more Al, but not the one that gathers more Mg. Binding energies in other hosts, and the charge levels, are unchecked."], "members": [{"member": "vacancy", "r²SCAN": 0.81, "HSE06": 0.78, "dielectric-dependent r²SCAN hybrid": 0.81}, {"member": "N", "note": "Its charge is −1 at the core and −1 in the perfect crystal. Its record lists doubts.", "dielectric-dependent r²SCAN hybrid": 0.9}, {"member": "O", "r²SCAN": 0.32, "HSE06": 0.31, "dielectric-dependent r²SCAN hybrid": 0.33}, {"member": "F", "note": "Its charge is −1 at the core and +1 in the perfect crystal. Its record lists doubts.", "HSE06": -0.03}, {"member": "P", "note": "Its charge is −1 at the core and −1 in the perfect crystal. Its record lists doubts."}, {"member": "Cl", "note": "Its charge is +1 at the core and +1 in the perfect crystal. Its record lists doubts."}, {"member": "Zn", "note": "Its charge is 0 at the core and +2 in the perfect crystal.", "HSE06": 0.49, "dielectric-dependent r²SCAN hybrid": 0.69}, {"member": "As", "note": "Its charge is −1 at the core and −1 in the perfect crystal. Its record lists doubts."}, {"member": "Se", "r²SCAN": 0.1, "HSE06": 0.09, "dielectric-dependent r²SCAN hybrid": 0.1}, {"member": "Sb", "note": "Its charge is −1 at the core and −1 in the perfect crystal. Its record lists doubts.", "r²SCAN": 1.23, "HSE06": 1.3, "dielectric-dependent r²SCAN hybrid": 1.28}, {"member": "Te", "r²SCAN": 0.26, "HSE06": 0.25, "dielectric-dependent r²SCAN hybrid": 0.26}]}]}